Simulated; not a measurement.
{"material": "amorphous Zr₇₇Al₂₃ oxynitride with 28% N", "nominal_atomic_percent": {"Al": 8.67, "N": 17.45, "O": 44.87, "Zr": 29.02}, "how_its_cells_were_made": "The learned potential PET-MAD-S 1.6 cooled 6 melts of about 100 atoms (starting temperature 3700 to 4000 K) at 83 to 250 K/ps, with its pressure corrected to DFT's, to 45% of their starting temperature, and then to 300 K in a few ps. VASP, in r²SCAN+rVV10 without spin, then relaxed each glass's atoms and volume at 0 K. Springs kept the hot anions from pairing. So fast a quench leaves more disorder than a real glass has, and the composition may really crystallise or unmix.", "cells": 6, "density": {"method": "The volume that VASP's r²SCAN+rVV10 gave after the learned potential's quench.", "known_error": "It was 4% from the measured density (root mean square) in 45 oxide glasses and dense films.", "g_per_cm3": 5.07}, "thermal_conductivity": {"method": "Calculated by the harmonic theory of Allen and Feldman, in r²SCAN+rVV10 without spin, by our plane-wave PAW DFT code. That relaxed each cell's atoms again at its volume, to 0.003 eV/Å, and found its force constants by perturbation theory, at 500 eV and Γ. They were interpolated to 4×4×4 wavevectors, with the long-ranged forces of the Born charges. A mode's diffusivity sums its couplings to the others by the heat flux, and we gave that sum's delta function a Gaussian's standard deviation of 1.2 to 1.3 meV, which is four spacings of the lower half of the modes. The modes have Bose–Einstein statistics, and the structure is frozen at every temperature. Anharmonicity, the long free paths of sound waves, any electrons' heat and a film's interfaces are left out.", "known_error": "It usually reads low, and it failed its check on films. For about 55 bulk oxide glasses at room temperature, it gave a median 0.8 of the measured value, and 0.65 to 1.1 for eight in ten. About a quarter of those were measured as diffusivities, which we multiplied by our own heat capacities. For 19 oxide and nitride films the median was 0.8 too, but that range was 0.5 to 1.6, and it predicted the changes between one laboratory's films no better than assuming none. In–Zn and In–Ga–Zn oxides read 0.45 to 0.75, and no oxide of Hf or Zr could be checked. Other temperatures are nearly unchecked, and the cold values can be much lower still, as Si₃N₄'s was at 100 K.", "numerical_tests": "In tests on three to fourteen oxide cells each, other k-points, a higher cutoff or HSE06 moved the value at 300 K by under 2%. Twice the atoms moved Al₂O₃'s by 2%, and SiO₂'s by −1 ± 8%. VASP's force constants, with our own sum, agreed within 3% in two cells.", "at_300_k_w_per_m_k": 0.997, "its_standard_error_over_the_cells": 0.01, "by_cell_at_300_k_w_per_m_k": {"1": 1.02, "2": 1.01, "3": 1.02, "4": 1.01, "5": 0.955, "6": 0.962}, "thermal_diffusivity_at_300_k_mm2_per_s": 0.413, "by_temperature_w_per_m_k": {"100 K": 0.466, "150 K": 0.668, "200 K": 0.816, "250 K": 0.921, "300 K": 0.997, "400 K": 1.09, "500 K": 1.14, "600 K": 1.17}}, "minimum_thermal_conductivity": {"method": "Cahill and Pohl's formula, for comparison, with the speeds of sound from Voigt's averages of VASP's r²SCAN+rVV10 elastic constants. For those a learned potential proposed how the ions follow a strain.", "known_error": "For about 75 oxides and nitrides, the value at 300 K was a median 1.0 times the measured one, and 0.7 to 1.6 for eight in ten. Such cells' Young's moduli average about a fifth under the measured ones, so the speeds are probably a tenth low.", "longitudinal_and_transverse_speeds_km_per_s": [6.21, 3.29], "at_300_k_w_per_m_k": 1.1, "at_high_temperature_w_per_m_k": 1.3}, "thermodynamics": {"method": "Our harmonic sums over the same r²SCAN+rVV10 modes of our DFT code, at constant volume.", "known_error": "They weren't checked against measurements. They leave out anharmonicity, expansion, the glass transition and the configurational entropy.", "heat_capacity_j_per_g_k": {"100 K": 0.174, "150 K": 0.28, "200 K": 0.364, "250 K": 0.428, "300 K": 0.476, "400 K": 0.537, "500 K": 0.572, "600 K": 0.593}, "vibrational_entropy_at_300_k_j_per_k_and_mole_of_atoms": 17.6, "zero_point_energy_mev_per_atom": 73.2}, "vibrations": {"method": "Our sums over the same harmonic r²SCAN+rVV10 modes and Allen–Feldman diffusivities of our DFT code, with the cells pooled. A participation ratio is 1 where all atoms share a mode's energy equally.", "known_error": "They weren't checked against measurements. In four cells of various glasses, VASP's wavenumbers agreed within about 5 cm⁻¹ (root mean square). So small a cell describes the lowest band poorly, and overstates a localised mode's participation ratio.", "columns": ["per cent of the modes", "their mean diffusivity in mm²/s", "per cent of the conductivity at 300 K", "their mean participation ratio at Γ", "per cent of the infrared intensity at Γ, by the Born charges of every cell"], "by_wavenumber_per_cm": {"0 to 50": [0.9, 1.395, 4.3, 0.19, 0.1], "50 to 100": [4.5, 0.718, 10.5, 0.26, 0.7], "100 to 150": [8.0, 0.552, 14.1, 0.3, 1.6], "150 to 200": [9.0, 0.488, 13.6, 0.34, 2.9], "200 to 250": [8.5, 0.435, 11.1, 0.4, 4.9], "250 to 300": [8.2, 0.384, 9.1, 0.43, 9.0], "300 to 350": [7.8, 0.347, 7.4, 0.44, 11.6], "350 to 400": [7.4, 0.319, 6.0, 0.42, 10.9], "400 to 450": [7.7, 0.316, 5.8, 0.38, 14.2], "450 to 500": [7.2, 0.314, 5.0, 0.36, 11.8], "500 to 550": [6.7, 0.302, 4.1, 0.35, 10.4], "550 to 600": [5.2, 0.282, 2.7, 0.31, 6.5], "600 to 650": [4.3, 0.278, 1.9, 0.3, 4.1], "650 to 700": [3.9, 0.302, 1.7, 0.29, 3.5], "700 to 750": [4.0, 0.279, 1.5, 0.23, 2.6], "750 to 800": [3.1, 0.247, 0.9, 0.18, 1.8], "800 to 850": [2.1, 0.154, 0.3, 0.09, 1.6], "850 to 900": [1.1, 0.103, 0.1, 0.05, 1.2], "900 to 950": [0.4, 0.058, 0.0, 0.02, 0.5], "950 to 1000": [0.1, 0.098, 0.0, 0.02, 0.1]}}, "dielectric_response": {"method": "Perturbation theory in r²SCAN+rVV10 by our DFT code, on a shifted 2×2×2 mesh, with the ions' part from the harmonic modes at Γ. One soft mode can dominate that part in a cell, so these are medians over every cell.", "known_error": "These weren't themselves checked against measurements. In 356 oxide cells both constants were a median 2% above those of a method in VASP, whose static constant erred by about 25% against measured oxides. That one was 1.6 to 1.8 times too high for five of nine films with much La or Zr, and only 0.4 to 0.6 of the four highest measured constants, those of Nb₂O₅, SrTa₂O₆, LaLuO₃ and a bismuth borate.", "electronic_dielectric_constant": 5.18, "static_dielectric_constant": 23.0, "mean_born_charges_e": {"Al": 3.0, "N": -3.14, "O": -2.55, "Zr": 4.94}}, "notes_on_the_results": {"remarks": ["1 of the 6 melts showed Bragg peaks at first, and ended amorphous only when cooled again, faster."]}, "run_times": ["r²SCAN+rVV10 relaxation, perturbation theory with a field and Allen–Feldman sums in our DFT code, 6 runs (98 to 101 atoms): 477 to 662 s each on 16 vCPUs (AMD EPYC, Intel Xeon)."]}